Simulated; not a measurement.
{"formula": "La2Rh3Ir2B4", "space_group": "Fmmm", "property": "orbital make-up of the electronic states", "method": {"name": "r²SCAN, with Löwdin's projections of the states", "program": "our DFT code", "known_error": "In our tests on 61 crystals, our DFT code and VASP agreed within 0.05 eV on a centre and 1 point on a share nine times in ten, but another choice of orbitals often changes a share by 10 to 60% of itself, and typically moves a centre by 0.1 eV, or by 0.3 for an early metal's d and 0.7 for a metal's p."}, "notes": ["Our DFT code projects the states on free atoms' orbitals, made orthogonal by Löwdin's method, and our own script averages over energy, so counts and shares are approximate.", "A shell's centre is the mean energy of the middle 80% of its filled states, over all its element's atoms, and its marks are the means around their 10% and 90% points. Its count includes its share of the bonds, so a formally empty shell has one too.", "Energies are from the Fermi level, and states are counted down to −12 eV, or −17 for La 5d and B 2p. A shell may have gaps between its marks, so its centre is a mean and needn't be a level. Weight in a distant band can pull a mark far out, and the centre too.", "Densities of states are of both spins, and are converged to about 5%, except beside narrow peaks and in dips. Those at the Fermi level are averaged over about 0.1 eV, so beside a steep edge they take in its tail.", "The rest of the states lies in shells that aren't named, such as most elements' outer s, or in no orbital, as between the atoms. Most metals' empty p shells aren't projected on, so their neighbours' counts and shares take in part of that weight.", "The d shell of La is wide enough to take in part of the neighbours' states, so its weight in the filled states and at the Fermi level can be too high.", "The f shell of La is empty in the free atom, so its count is mixed in from other states, and its weight in the filled states and at the Fermi level depends much on the projection.", "These states are calculated without spin–orbit coupling, which would split Ir 5d."], "structure": {"cell": {"a": 5.553, "b": 10.039, "c": 11.329}, "sites": [["La", "8i", 0, 0, 0.3571], ["Rh", "4a", 0, 0, 0], ["Rh", "8f", 0.25, 0.25, 0.25], ["Ir", "8e", 0.25, 0.25, 0], ["B", "16m", 0, 0.1632, 0.1287]], "relaxed_in": "r²SCAN", "starting_structure": "a calculated one from the Open Quantum Materials Database"}, "values": {"filled_shells": {"La 5d": {"electrons_per_atom": 2.0, "centre_eV": -3.41, "lower_mark_eV": -7.7, "upper_mark_eV": -0.8}, "La 4f": {"electrons_per_atom": 0.2, "centre_eV": -2.52, "lower_mark_eV": -5.7, "upper_mark_eV": -0.5}, "Rh 4d": {"electrons_per_atom": 8.1, "centre_eV": -3.91, "lower_mark_eV": -6.6, "upper_mark_eV": -2.0}, "Ir 5d": {"electrons_per_atom": 7.8, "centre_eV": -3.91, "lower_mark_eV": -7.2, "upper_mark_eV": -1.7}, "B 2p": {"electrons_per_atom": 2.4, "centre_eV": -4.46, "lower_mark_eV": -7.0, "upper_mark_eV": -1.3}}, "states_at_the_fermi_level_per_eV_per_atom": 0.29, "mean_states_per_eV_per_atom_in_ranges_from_the_fermi_level": {"−1.5 to 0 eV": 0.29, "−0.3 to 0 eV": 0.2, "0 to 0.3 eV": 0.37, "0 to 1.5 eV": 0.6}, "shares_at_the_fermi_level_percent": {"La 5d": 31, "Rh 4d": 27, "B 2p": 17, "Ir 5d": 13, "La 4f": 5, "the rest": 8}, "states_at_the_fermi_level_per_eV_per_atom_of_its_element": {"La 5d": 0.49, "La 4f": 0.079, "Rh 4d": 0.28, "Ir 5d": 0.2, "B 2p": 0.13}}, "ground_state": {"method": "r²SCAN", "program": "our DFT code", "energy_above_hull_meV_per_atom": 31, "magnetic_order": "none"}, "notes_on_the_results": {"notes": ["Within 1.5 eV of the Fermi level the density of states, per eV and atom and averaged over about 0.1 eV, is highest (0.80) at +0.65 eV. Within 1.5 eV of the Fermi level it is lowest (0.10) at −0.40 eV.", "The remaining notes are on the crystal's structure and ground state.", "Another structure of this formula, one from OQMD in space group Fmmm too but with its atoms arranged differently, lies 29 meV per atom below the crystal."]}, "run_times": {"this_property": ["Our DFT code, r²SCAN single point with density of states (11 atoms, 8×8×8 k-mesh, 15×15×15 k-mesh for the density of states): 53 s on 16 vCPUs (AMD EPYC)."]}}